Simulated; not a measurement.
{"formula": "TiV2MoO6", "space_group": "R3", "property": "dielectric response", "method": {"name": "r²SCAN+U (U = 1.4 eV on Ti, 1 eV on V and 2.7 eV on Mo) finite displacements for the vibrations and the Born charges, by forces and Berry phases, and HSE06 perturbation theory for the electronic permittivity, at 0 K, in its magnetic order", "program": "our DFT code", "known_error": "In our tests of this method on magnetic insulators in which HSE06 gave a value, most of them with a U, the electronic permittivity was typically 5% from the measured one (12 crystals, whose mean errors reached 10%), and the static one typically 7% (15, many measured at room temperature, whose mean errors reached 21%), but no tested crystal had a moment on a 4d or 5d metal."}, "notes": ["Perturbation theory here doesn't take r²SCAN with spin, so the electronic permittivity is HSE06's, on the same structure.", "The indices and the reflectance, at normal incidence, hold well below the gap and above the vibrations, and the polarisability is by Clausius and Mossotti's relation. A single permittivity is a mean over directions, and the single index and the reflectance follow from the mean electronic permittivity. The principal indices are listed lowest first, and the birefringence is their spread.", "Tensors have x along a and y in the plane of a and b, and a Born tensor is that of the atom at its site's listed position, with a row for each direction of the field. An element's sites are numbered in the structure's order.", "The listed frequencies are harmonic, at Γ and transverse, with each degenerate set given once. Stability away from Γ wasn't calculated.", "The static permittivity is for a cell that keeps its shape, so it leaves out any part from a piezoelectric strain.", "The remaining notes are on the crystal's structure and ground state.", "In r²SCAN+U, our DFT code puts Mo₂O₃, of which our lists have no measured sample, 0.2 eV per Mo below a mixture of Mo and MoO₂, with the metal at its fitted energy. VASP, whose U acts on other orbitals, puts it 0.1 eV above. So the energy of a reaction in which trivalent Mo changes its valence is unsure by a few tenths of an eV per Mo, which can bear on the energy above the hull.", "The gap in r²SCAN+U may be too narrow, but a U on Mo or W can also open a gap in a crystal that is really a metal.", "r²SCAN+U can choose the wrong magnetic order, or give one to a crystal that really has none."], "caution": "Some of these results are doubtful; see the notes after them.", "structure": {"cell": {"a": 5.093, "c": 14.347}, "sites": [["Ti", "3a", 0, 0, 0], ["V", "3a", 0, 0, 0.1951], ["V", "3a", 0, 0, 0.6988], ["Mo", "3a", 0, 0, 0.5029], ["O", "9b", -0.0076, 0.6917, 0.095], ["O", "9b", 0.0157, 0.3219, 0.6038]], "relaxed_in": "r²SCAN+U (U = 1.4 eV on Ti, 1 eV on V and 2.7 eV on Mo)", "starting_structure": "a calculated one from the Alexandria database"}, "values": {"static_permittivity": 20.9, "electronic_permittivity": 7.72, "ionic_permittivity": 13.2, "refractive_index": 2.78, "principal_refractive_indices": [2.763, 2.763, 2.807], "birefringence": 0.044, "reflectance_below_the_gap": 0.221, "electronic_polarisability_Å3_per_formula_unit": 17.7, "static_permittivity_tensor": [[22.1, 0, 0], [0, 22.1, 0], [0, 0, 18.4]], "electronic_permittivity_tensor": [[7.63, 0, 0], [0, 7.63, 0], [0, 0, 7.88]], "born_charges_e": [{"site": "Ti", "mean": 6.47, "tensor": [[6.41, -0.31, 0], [0.31, 6.41, 0], [0, 0, 6.59]]}, {"site": "V1", "mean": 1.24, "tensor": [[1.34, -0.16, 0], [0.16, 1.34, 0], [0, 0, 1.04]]}, {"site": "V2", "mean": 3.79, "tensor": [[3.61, -0.27, 0], [0.27, 3.61, 0], [0, 0, 4.14]]}, {"site": "Mo", "mean": 3.53, "tensor": [[3.82, 0.3, 0], [-0.3, 3.82, 0], [0, 0, 2.96]]}, {"site": "O1", "mean": -2.59, "tensor": [[-2.2, 0.14, -0.89], [-0.03, -2.91, -0.3], [-0.86, -0.67, -2.65]]}, {"site": "O2", "mean": -2.42, "tensor": [[-1.67, -0.1, -0.47], [-0.23, -3.34, -0.91], [-0.31, -1.33, -2.26]]}], "infrared_active_frequencies_cm-1": [199, 214, 243, 258, 277, 304, 339, 351, 367, 392, 422, 448, 463, 484, 551, 571, 577, 660], "permittivity_that_each_adds": [2.58, 0.09, 0.25, 1.75, 0.7, 0.02, 1.2, 0.47, 0.12, 0.0, 1.16, 2.04, 0.23, 1.23, 0.66, 0.39, 0.26, 0.01], "other_optical_frequencies_cm-1": [], "highest_polar_longitudinal_frequency_cm-1": 699}, "ground_state": {"method": "r²SCAN+U", "program": "our DFT code", "energy_above_hull_meV_per_atom": 12, "magnetic_order": "antiferromagnetic"}, "notes_on_the_results": {"notes": ["Of the 13.2 that the ions add to the mean permittivity, 2.58 comes from the vibration at 199 cm⁻¹ (kinetic energy 27% V, 26% Mo, 25% Ti and 22% O), 2.04 from that at 448 cm⁻¹ (86% O) and 1.75 from that at 258 cm⁻¹ (49% V, 31% Ti and 15% O). The polar vibrations' mean frequency, weighted by what each adds and taken over inverse squares, is 297 cm⁻¹.", "The lowest optical vibration's kinetic energy is 27% V, 26% Mo, 25% Ti and 22% O, and the highest one's 100% O.", "Where the gap without exact exchange is narrow or closed, as it is here, HSE06's electronic permittivity can be far off.", "Whether it has a gap depends on its magnetic state, since it is a metal in at least one other that was tried.", "For comparison, the crystal was relaxed again and calculated wholly in PBEsol, with a U of 4.38 eV on Mo and 2.4 eV on V. Its volume there is 1.3% smaller. Its gap on the k-mesh is then 0.84 eV. That gives a mean electronic permittivity of 10.01 and a static one of 27.0, with the lowest vibration at 168 cm⁻¹. That relaxation, and any run in PBEsol with phonons or Berry phases, count in this record's times, but not in its values.", "The remaining notes are on the crystal's structure and ground state.", "The lowest calculated mixture of competing phases rests on the fitted energy of Mo, with which that metal's compounds are usually off by 0.1 eV for each of its atoms, and seldom by over 0.3. Alloys and other metal-rich compounds of Mo are left out in r²SCAN+U, and one of them might lower the mixture."]}, "run_times": {"this_property": ["Our DFT code, r²SCAN+U finite-difference Γ-point phonons with their ground state (20 atoms, 108 k-points, spin-polarised): 7.2 min on 16 vCPUs (AMD EPYC).", "Our DFT code, r²SCAN+U single point with Berry-phase polarisation, 21 runs (20 atoms, 8×8×8 k-mesh, spin-polarised): 30 s to 8.0 min each on 16 vCPUs, summing to 64 min.", "Our DFT code, HSE06 single point (20 atoms, 49 k-points, spin-polarised): 6.5 min on 16 vCPUs (Intel Xeon).", "Our DFT code, HSE06 DFPT permittivity and Born charges with their ground state (20 atoms, 49 k-points, further k-points of its own for the field's response, spin-polarised): 5.2 min on 32 vCPUs (Intel Xeon).", "Our DFT code, PBEsol+U single point, 4 runs (20 atoms, spin-polarised): from 5 s (32 k-points, light settings) to 11 s (49 k-points) on 4 vCPUs, summing to 33 s.", "Our DFT code, PBEsol+U single point, 2 runs (20 atoms, spin-polarised): 12 s (242 k-points) and 18 s (256 k-points) on 16 vCPUs.", "Our DFT code, PBEsol+U search for the lowest filling of the orbitals, 2 runs (20 atoms, 16 k-points, spin-polarised, light settings): 5 to 48 s each on 4 vCPUs (AMD EPYC).", "Our DFT code, PBEsol+U relaxation (20 atoms, 98 k-points, spin-polarised, 6 steps): 12 s on 16 vCPUs (Intel Xeon).", "Our DFT code, PBEsol+U single point with band energies, 3 runs (20 atoms, 242 k-points, spin-polarised): from 14 s (bands at 19 k-points) to 40 s (bands at 120 k-points) on 16 vCPUs (AMD EPYC), summing to 78 s.", "Our DFT code, PBEsol+U DFPT Γ-point phonons, permittivity and Born charges with their ground state (20 atoms, 108 k-points, further k-points of its own for the field's response, spin-polarised): 3.8 min on 16 vCPUs (Intel Xeon).", "Together these used 25 vCPU-hours."]}}